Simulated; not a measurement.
{"formula": "CaFeP2O7", "space_group": "P2_1/c", "property": "Bader charges", "method": {"name": "r²SCAN+U (U = 2.5 eV on Fe), with Bader's analysis of the density", "program": "our DFT code", "known_error": "In our tests on over 100 crystals, our DFT code's and VASP's mean charges of an element differed by 0.01 e in the median, and by about 0.3 e at most, in perchlorates, where our DFT code's match a calculation with all the electrons."}, "notes": ["Sites are numbered by element in the order of the structure's list, and are given only where an element's atoms differ by 0.05 e or more.", "A Bader charge is not an oxidation state: in a salt it's usually smaller, and in an alloy it also counts how the atoms share the space.", "Our own script averages the atoms' charges, and gives any maximum of the density on a bond between two like atoms of a non-metal or metalloid to those atoms.", "The remaining notes are on the crystal's structure and ground state.", "In our tests on oxides, the gap in r²SCAN with a U missed measured ones by 0.5 eV on average, and was about as often too wide as too narrow.", "r²SCAN+U can choose the wrong magnetic order, or give one to a crystal that really has none."], "structure": {"cell": {"a": 5.217, "b": 8.158, "c": 13.649, "beta": 112.87}, "sites": [["Ca", "4e", 0.0594, 0.1862, 0.2734], ["Fe", "4e", 0.4203, 0.1413, 0.603], ["P", "4e", 0.2177, 0.7103, 0.0229], ["P", "4e", 0.415, 0.5242, 0.6694], ["O", "4e", 0.052, 0.1739, 0.4628], ["O", "4e", 0.2029, 0.6945, 0.9099], ["O", "4e", 0.2795, 0.6174, 0.7334], ["O", "4e", 0.2709, 0.0399, 0.7856], ["O", "4e", 0.2975, 0.6008, 0.5519], ["O", "4e", 0.3122, 0.1516, 0.1564], ["O", "4e", 0.4601, 0.6093, 0.1007]], "relaxed_in": "r²SCAN+U (U = 2.5 eV on Fe)", "starting_structure": "a guess, made by putting other elements into a known structure and scaling its cell"}, "values": {"mean_charges_e": {"Ca": 1.7, "Fe": 1.52, "P": 3.88, "O": -1.57}, "charges_of_unlike_sites_e": {"O1": -1.55, "O2": -1.55, "O3": -1.57, "O4": -1.58, "O5": -1.61, "O6": -1.56, "O7": -1.56}, "mean_basin_volumes_Å3": {"Ca": 12.3, "Fe": 10.6, "P": 2.7, "O": 15.0}}, "ground_state": {"method": "r²SCAN+U", "program": "our DFT code", "energy_above_hull_meV_per_atom": 0, "magnetic_order": "antiferromagnetic"}, "run_times": {"this_property": ["Our DFT code, r²SCAN+U single point with Bader charges (88 atoms, 36 k-points, spin-polarised): 5.8 min on 16 vCPUs (Intel Xeon)."]}}